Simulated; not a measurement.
{"formula": "C8H24O4P2S", "space_group": "P4_2/nmc", "property": "relaxed structure and formation energy", "method": {"name": "r²SCAN+rVV10", "program": "dft", "known_error": "On molecular and organic crystals with hydrogen in our tests, none with a Hubbard U, it put 14 formation energies 0.1 eV per atom below their measured enthalpies, and made volumes 5% too small, on average. Its competing phases and elements may have used any of our builds. Put on one zero, their energies agreed within 0.13 meV per atom in nine of ten, but about one magnetic run in fifty ended in another state."}, "notes": ["The hull is built from a list of measured and predicted phases of these elements, in the same method. Most of those were relaxed by a learned potential and then loosely by DFT, which in a few left the potential's cell as it was.", "The formation energy leaves out zero-point energy, which matters with so much hydrogen.", "The cohesive energy is relative to free atoms, and not to free molecules.", "An organic compound can lie far above the hull and still keep, since its bonds change only over high barriers.", "The groups are judged by their atoms' distances, and leave out bonds to metals.", "A label such as C1 counts that element's sites, in the structure's order.", "Our list of phases has no other structure of this formula, so none was compared.", "In a crystal of molecules, the gap in r²SCAN+rVV10 was typically 35 to 45% narrower than by G₀W₀ in our tests."], "structure": {"origin_choice": 2, "cell": {"a": 7.274, "c": 12.026}, "sites": [["C", "8g", 0.25, 0.0579, 0.501], ["C", "8g", 0.25, 0.0483, 0.8233], ["H", "8g", 0.25, 0.0922, 0.7369], ["H", "8g", 0.25, 0.5718, 0.4553], ["H", "16h", 0.0312, 0.6264, 0.6605], ["H", "16h", 0.0731, 0.1277, 0.0532], ["P", "4d", 0.25, 0.25, 0.409], ["O", "8g", 0.25, 0.5824, 0.1784], ["S", "2a", 0.75, 0.25, 0.75]], "relaxed_in": "r²SCAN+rVV10", "before_relaxation": {"source": "a measured one from the Crystallography Open Database", "space_group": "P4_2/nmc", "origin_choice": 2, "cell": {"a": 7.628, "c": 11.63}, "sites": [["C", "8g", 0.25, 0.0584, 0.5184], ["C", "8g", 0.25, 0.0653, 0.842], ["H", "8g", 0.25, 0.1022, 0.7631], ["H", "8g", 0.25, 0.5436, 0.47], ["H", "16h", 0.0037, 0.6472, 0.6431], ["H", "16h", 0.0576, 0.1473, 0.0661], ["P", "4d", 0.25, 0.25, 0.4316], ["O", "8g", 0.25, 0.5944, 0.1767], ["S", "2a", 0.75, 0.25, 0.75]]}}, "values": {"formation_energy_eV_per_atom": -0.407, "energy_above_hull_meV_per_atom": 119, "cohesive_energy_eV_per_atom": 3.98, "band_gap_eV": 4.62, "gap_is_direct": true, "least_direct_gap_eV": 4.62, "density_g_per_cm3": 1.45, "volume_Å3_per_atom": 8.16, "magnetic_order": "none", "covalent_groups_of_non_metals_per_formula_unit": {"C4H12P": 2, "SO4": 1}, "dimensions_of_bonding": 0, "is_polar": false, "nearest_neighbours_Å": {"C–H": 1.09, "O–S": 1.49, "C–P": 1.78}, "neighbours": {"C1 and C2": "3 H at 1.09 Å and 1 P at 1.78 to 1.79 Å", "H1, H2, H3 and H4": "1 C at 1.09 Å", "P": "4 C (2 at 1.78 and 2 at 1.79 Å)", "O": "1 S at 1.49 Å", "S": "4 O at 1.49 Å"}, "lowest_mixture_of_other_formulas": [{"formula": "CH4", "space_group": "I-43m", "share_of_atoms": 0.534, "formation_energy_eV_per_atom": -0.258, "structure_is_from": "the Materials Project"}, {"formula": "CH5PO3", "space_group": "P2_1/c", "share_of_atoms": 0.318, "formation_energy_eV_per_atom": -1.091, "structure_is_from": "the Materials Project"}, {"formula": "C", "share_of_atoms": 0.057}, {"formula": "C4H12P2O3", "space_group": "C2/c", "share_of_atoms": 0.051, "formation_energy_eV_per_atom": -0.635, "structure_is_from": "OQMD"}, {"formula": "P4S7", "space_group": "P2_1/c", "share_of_atoms": 0.04, "formation_energy_eV_per_atom": -0.223, "structure_is_from": "the Materials Project"}], "energy_above_that_mixture_meV_per_atom": 119}, "measured": ["Measured at 295 K: a = 7.628 Å and c = 11.630 Å (CrystEngComm, 2024; COD 7248500). The relaxed volume is 6.0% smaller. In the measured cell, the relaxed fractional coordinates put every atom but H within 0.27 Å of its measured place, and every H within 0.34 Å. A measured place of H is often rough, above all where it was found with X-rays, which hardly see H and put it too near the atom that it is bonded to. One S atom's 4 nearest O in the measured crystal lie at a mean of 1.46 Å, and in the relaxed one the same atoms lie at a mean of 1.49 Å. Either the calculation or the measurement may be at fault, since published coordinates are often much less sure than the cell."], "notes_on_the_results": {"notes": ["DFT reaches this structure both by itself and after a learned potential has taken the relaxation's first steps. No distortion of lower symmetry was looked for, except any that an order of spins or orbitals brings, so the crystal may be unstable against one.", "Its volume ends 6% smaller than in the measured structure from which it began. The calculation leaves out thermal and zero-point expansion.", "The strongest bonds, judged by their lengths, form separate C₄H₁₂P and SO₄ groups, and the shortest contact between those is H–H at 2.07 Å. That joins two of one kind of part, and not parts of different kinds. Between atoms other than H it is C–O at 3.32 Å.", "The formation energy is relative to graphite, H₂ molecules, black P (measured enthalpies usually start from red P or else from white P, which lies higher), O₂ molecules and orthorhombic S₈.", "No moments survive from a start with parallel spins.", "The band gap is direct, at Γ. The valence bands are as high at M, to within 0.01 eV."]}, "run_times": {"relaxation_and_ground_state": ["The learned potential PET-MAD, first guess at the structure, which DFT may not use (78 atoms): 22 s on 4 vCPUs (Intel Xeon).", "r²SCAN+rVV10 single point, 2 runs (78 atoms, 18 k-points, spin-polarised): 8 to 12 s each on 16 vCPUs (AMD EPYC).", "r²SCAN+rVV10 relaxation, 4 runs (78 atoms): from 12 s (75 k-points, 2 steps) to 39 s (18 k-points, 10 steps) on 16 vCPUs, summing to 81 s.", "r²SCAN+rVV10 single point with band energies, 2 runs (78 atoms, 16 k-points): 8 s (bands at 6 k-points) and 14 s (bands at 29 k-points) on 16 vCPUs (AMD EPYC).", "Together these used 34 vCPU-minutes."]}}